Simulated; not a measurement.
{"formula": "Ag2CrO4", "space_group": "Pnma", "property": "the paramagnet's gap, local moments and mass enhancement, from its d electrons' repulsion", "method": {"name": "DFT+DMFT, starting from the crystal as relaxed in r²SCAN", "program": "w2dynamics 1.1.5; Quantum ESPRESSO 7.5; TRIQS 4.0.2", "settings": {"double_counting": "following", "bands": "pbesol", "kelvin": 600, "anion_u": true}, "run_in": "PBEsol+DMFT at 600 K", "by_quantity": ["band gap: PBEsol+DMFT at 600 K, paramagnetic"], "in_general": "Dynamical mean-field theory solves open d shells' density–density repulsion by quantum Monte Carlo, without magnetic order, spin–orbit coupling or correlations between atoms. It starts from DFT, with a fixed U lowering anions' p levels. U is from linear response (±0.5 eV), and J 70% of the atom's. Gaps are mostly within 1 eV of measurement (Fe₂O₃'s is nearly doubled), γ within about threefold. Some Mott insulators stay metallic. This calculation starts from PBEsol's bands. In our tests its gaps on r²SCAN's and PBEsol's bands differed by up to about 0.8 eV, either way. On r²SCAN's its γ was lower in 9 of 10 metals, typically by 15%, and so further below measurement in 8. On r²SCAN's bands over a third of the high-spin oxides of Mn, Fe and Co didn't settle, and so got no values. On PBEsol's, the fluoride MnF₂'s gap is 2 to 4 eV too narrow. Quantum ESPRESSO gives the bands and U. TRIQS gives the orbitals and lattice sums, and w2dynamics the Monte Carlo, which TRIQS repeats. Our own scripts run the loop, fit the self-energy, and derive gaps, masses and γ.", "caveats": ["A broad band may give none, though it holds many states. The gap is found from a self-energy that is continued from imaginary frequencies, so gaps that differ by under about 0.4 eV may differ only by noise.", "Hund's coupling, the double counting and the use of a U on anions were chosen here to suit measured gaps, masses and heat capacities, perhaps including this crystal's."]}, "structure": {"cell": {"a": 10.028, "b": 6.942, "c": 5.51}, "sites": [["Ag", "4a", 0, 0, 0], ["Ag", "4c", 0.1355, 0.25, 0.5086], ["Cr", "4c", 0.3176, 0.25, 0.0223], ["O", "4c", 0.1534, 0.25, 0.0782], ["O", "4c", 0.3496, 0.25, 0.729], ["O", "8d", 0.1152, 0.5566, 0.6482]], "relaxed_in": "r²SCAN", "starting_structure": "a measured one from the Crystallography Open Database"}, "values": {"paramagnet's_state_by_DMFT_(insulator_semimetal_bad_metal_damped_metal_or_Fermi_liquid)": "insulator", "paramagnet's_gap_by_DMFT_in_eV": 0.7, "magnetic_ions'_share_of_the_states_at_the_poorer_edge_of_the_gap_by_DMFT_taken_as_0_if_there_is_no_gap_or_a_wide_band_sets_it_in_%": 0, "mass_enhancement_by_DMFT": null, "electronic_heat_capacity_coefficient_γ_by_DMFT_per_formula_unit_in_mJ/(mol_K²)": null, "paramagnet's_largest_lasting_local_moment_along_one_axis_by_DMFT_in_μB": 0.1, "largest_instantaneous_local_moment_along_one_axis_by_DMFT_in_μB": 1.71}, "notes_on_the_results": {"notes": ["DFT+DMFT of the paramagnet at 600 K, by w2dynamics and TRIQS on Quantum ESPRESSO's PBEsol bands without spin. The p levels are lowered by a fixed U, from linear response in other compounds: 8 eV on O. The d shells have U from linear response and J at 70% of the free atom's: 5.4 and 0.70 eV for Cr. Those of Ag1 and Ag2 have too few states just above or just below the Fermi level to count as open, and were left as bands.", "The paramagnet is an insulator, with a gap of 0.7 eV, where the bands have a gap of 0.8 eV. In their nearest 0.5 eV, the main bodies of states are 7% Cr d on the filled side and 52% Cr d on the empty one.", "Cr's d shell holds 3.88 electrons with its share of the bonds (3.94 in the bands), and that number fluctuates by ±1.04. Electrons in each orbital, lowest level first: e 0.89; e 0.85; t₂ 0.71; t₂ 0.71; t₂ 0.72.", "Cr's moment is 1.71 μB at any instant, as a root mean square along one axis, and 0.06 μB of that lasts rather than being screened. Its d states peak at about −6.0, +0.6 and +2.3 eV from the middle of the gap. Peaks that lie over 1 eV away are rough, and may merge. A broad band may give none, though it holds many states. The gap is found from a self-energy that is continued from imaginary frequencies, so gaps that differ by under about 0.4 eV may differ only by noise."]}, "run_times": {"this_calculation": ["Quantum ESPRESSO, DFPT@PBEsol linear-response Hubbard U with its ground state (28 atoms, 1 perturbed atom, coarse k- and q-meshes): 18 min on 16 vCPUs (AMD EPYC)."]}}